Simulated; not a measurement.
{"formula": "K2AuH5", "space_group": "I4mm", "property": "relaxed structure and formation energy", "method": {"name": "r²SCAN", "program": "our DFT code", "known_error": "On compounds other than oxides and halides in our tests, it missed measured formation enthalpies by 0.06 eV per atom and volumes by 1.6% on average. Its competing phases and elements may have used any of our builds. Put on one zero, their energies agreed within 0.13 meV per atom in nine of ten, but about one magnetic run in fifty ended in another state."}, "notes": ["A learned potential took the relaxation's first steps, and DFT finished it. No distortion of lower symmetry was looked for, except any that an order of spins or orbitals brings, so the crystal may be unstable against one.", "The values with spin–orbit coupling rest on a further run, with no atom moved. All the others leave it out. In our tests on six compounds, our DFT code and VASP differed by 0.01 eV per atom on average in the coupling's effect on the formation energy.", "The hull is built from a list of measured and predicted phases of these elements, in the same method. Most of those were relaxed by a learned potential and then loosely by DFT, which in a few left the potential's cell as it was.", "In our tests the cohesive energies of 22 transition metals missed by 0.4 eV per atom on average, and a compound carries its elements' errors in proportion.", "The formation energy leaves out zero-point energy, which matters with so much hydrogen.", "A label such as H1 counts that element's sites, in the structure's order.", "The formation energy is relative to bcc K, fcc Au and H₂ molecules.", "Our list of phases has no other structure of this formula, so none was compared.", "The gap in r²SCAN is typically 20 to 30% too narrow, by our tests."], "values": {"formation_energy_eV_per_atom": -0.216, "energy_above_hull_meV_per_atom": 9, "cohesive_energy_eV_per_atom": 2.32, "band_gap_eV": 1.9, "gap_is_direct": false, "least_direct_gap_eV": 1.97, "density_g_per_cm3": 3.38, "volume_Å3_per_atom": 17.21, "magnetic_order": "none", "formation_energy_with_spin_orbit_eV_per_atom": -0.233, "band_gap_with_spin_orbit_eV": 1.89, "least_direct_gap_with_spin_orbit_eV": 1.97, "dimensions_of_bonding": 3, "is_polar": true, "nearest_neighbours_Å": {"Au–H": 1.64, "K–H": 2.84}, "neighbours": {"K": "10 H (2 at 2.84, 4 at 2.90 and 4 at 3.01 Å)", "Au": "5 H (4 at 1.64 and 1 at 1.91 Å)", "H1": "1 Au at 1.91 Å and 4 K at 2.84 Å", "H2": "1 Au at 1.64 Å and 4 K (2 at 2.90 and 2 at 3.01 Å)"}, "shortest_distances_of_other_pairs_Å": {"K–Au": 3.51}, "lowest_mixture_of_other_formulas": [{"formula": "KAuH2", "space_group": "P4/mbm", "share_of_atoms": 0.5, "formation_energy_eV_per_atom": -0.306, "structure_is_from": "our own calculations"}, {"formula": "KH", "space_group": "Fm-3m", "share_of_atoms": 0.25, "formation_energy_eV_per_atom": -0.292, "structure_is_from": "the Materials Project"}, {"formula": "H2", "share_of_atoms": 0.25}], "energy_above_that_mixture_meV_per_atom": 9}, "structure": {"cell": {"a": 5.677, "c": 8.546}, "sites": [["K", "4b", 0, 0.5, 0], ["Au", "2a", 0, 0, 0.241], ["H", "2a", 0, 0, 0.0174], ["H", "8c", 0.2029, 0.2029, 0.2583]], "relaxed_in": "r²SCAN", "before_relaxation": {"source": "a calculated one from the Alexandria database", "space_group": "I4mm", "cell": {"a": 5.657, "c": 8.501}, "sites": [["K", "4b", 0, 0.5, 0], ["Au", "2a", 0, 0, 0.24], ["H", "2a", 0, 0, 0.013], ["H", "8c", 0.2061, 0.2061, 0.2585]]}}, "notes_on_the_results": {"notes": ["The relaxed crystal is itself among the listed phases, one from Alexandria.", "No moments survive from a start with parallel spins.", "The band gap is indirect, from Γ to the zone-boundary point k = (0.5, 0.5, 0). The least direct gap lies at the zone-boundary point k = (0.5, 0.5, 0). Here k is in the reciprocal axes of the conventional cell."]}, "run_times": {"relaxation_and_ground_state": ["The learned potential PET-MAD, first guess at the structure, which DFT may not use (8 atoms): 13 s on 4 vCPUs (AMD EPYC).", "Our DFT code, r²SCAN single point, 3 runs (8 atoms): from 9 s (7×7×7 k-mesh) to 11 s (75 k-points, spin-polarised) on 4 vCPUs (Intel Xeon), summing to 29 s.", "Our DFT code, r²SCAN relaxation (8 atoms, 75 k-points, 7 steps): 13 s on 4 vCPUs (Intel Xeon).", "Our DFT code, r²SCAN single point with band energies, 2 runs (8 atoms, 75 k-points): 13 s (bands at 23 k-points) and 20 s (bands at 65 k-points) on 4 vCPUs (Intel Xeon).", "Our DFT code, r²SCAN+SOC single point with band energies (8 atoms, 75 k-points, bands at 10 k-points): 12 s on 4 vCPUs (Intel Xeon).", "Together these used 6.7 vCPU-minutes."]}}